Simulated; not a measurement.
{"material": "amorphous SiO₂/largely crystalline HfO₂ with an oxide layer of 75% Ba and 25% Cs", "family": "dipole layers between amorphous silica and largely crystalline hafnia", "design": {"dopant": "Ba", "codopant": "Cs", "share": 25}, "added_cations_1e14_per_cm2": {"Ba": 5.44, "Cs": 1.81}, "method": "Learned potentials made this structure. NEP89 quenched the two films, and PET-MAD relaxed them, and then, with every mass set to 25 u, melted the middle of the stack at 5000 K, held it at 3200 K for 4.5 ps, cooled it to 1400 K in 9 ps and then to 100 K, and relaxed it. r²SCAN at 500 eV (PAW, Γ point, dipole correction) then relaxed it for up to 12 steps, towards 0.12 eV/Å. Atoms tagged 0 stayed where the potentials put them, and those tagged 2 moved as one body. The undoped stacks' and crystalline oxides' values were calculated beforehand in the DFT code, with the same PAW files. A threshold shift is the vacuum step of a blank, which is the same stack with a layer of HfO₂, less this stack's.", "check_against_measurements": "This method missed its check: for six elements, differences between mean shifts were 0.32 V off, where 0.25 was allowed and predicting no change gives 0.44. That supports a large change's direction, and not its size. The other quantities are unchecked. No measured shift was compared for Ba. No measured shift was compared for Cs.", "limits": "There is no silicon channel, gate metal or fixed charge, and the layer was put at the interface by hand. The potentials have no explicit long-range electrostatics. PET-MAD's energies favour large dipoles more than r²SCAN's do, so it probably exaggerates differences between layers. The slab's free faces can set its gap. The melt's height is fixed by an assumed volume for each oxide, which the added thickness mostly repeats.", "note": "This is one small glass. Its step scatters from glass to glass by 0.6 to 1.2 V, depending on the layer, so only the mean of many is a prediction. A state's shares are as the DFT code divides it among the atoms, and another division would give other shares.", "zero_of_the_shifts": "The blank only adds HfO₂ to HfO₂, which should shift nothing, yet its vacuum step lies 0.26 ± 0.05 V from that of the stack with no layer, for an unknown cause. So the zero of these shifts is unsure by about that much, and those from the blank were mostly more negative than the measured ones.", "threshold_shift_of_all_cells_V": {"mean": -1.542, "standard_error": 0.089, "cells": 127, "mean_from_the_stack_with_no_layer": -1.273}, "r2SCAN": {"vacuum_step_hafnia_less_silica_eV": 0.074, "slab_gap_eV": 3.296, "highest_filled_state_shares": {"Si": 0.0, "O": 0.91, "Hf": 0.03, "Cs": 0.01, "Ba": 0.06}, "lowest_empty_state_shares": {"Si": 0.27, "O": 0.65, "Hf": 0.0, "Cs": 0.04, "Ba": 0.04}, "threshold_shift_V": -1.991, "largest_force_left_eV_per_angstrom": 0.103, "dopants": {"Ba": {"effective_coordination_number": 4.79, "oxygen_bond_angstrom": 2.653, "share_of_its_oxygens_on_Si": 0.42, "share_of_its_oxygens_on_Hf": 0.58}, "Cs": {"effective_coordination_number": 7.09, "oxygen_bond_angstrom": 3.164, "share_of_its_oxygens_on_Si": 0.75, "share_of_its_oxygens_on_Hf": 0.31}}, "Si_O_Si_bridges": 46, "oxygens_on_one_Si": 5, "O_O_bonds": 0}, "structure_from_the_learned_potentials": {"cell_angstrom": [10.5, 10.5, 30.0], "elements": "Si Si O O Si O Si O O O O O Si O O O Si O O O O Si O O Si O O O O O Si O O O O O O Si O O Si O O O Si O O O O O O Si O Si O O O Si O Si Si O Si Si Si Si Si O Si O Si O O O O Hf O Hf O O Hf O O Hf Hf Hf O Hf Hf O Hf O O O O O O O O Hf Hf O O O Hf Hf O Hf O O O O O Hf O O Hf Hf O O O Hf O O O O O Hf O O O Hf Hf O O O O Hf Hf Hf O O O O O O Cs Cs Ba Ba O Ba O O Ba O Ba Ba O", "tags": "111011001010100101001111001110011000111011100111001000000111101000000110222122221111121121111222212122212212221121122211112111211122212211212121111111111111111", "positions_angstrom": [[9.132, 9.66, 12.925], [9.433, 3.416, 11.671], [9.715, 8.161, 9.763], [8.092, 8.083, 7.83], [0.03, 2.145, 8.997], [8.355, 8.224, 12.677], [3.524, 4.917, 7.855], [3.116, 3.634, 6.911], [1.578, 9.419, 10.009], [4.098, 6.416, 5.364], [4.172, 3.287, 11.4], [0.769, 2.7, 5.934], [10.448, 9.638, 10.039], [2.774, 8.664, 6.334], [2.64, 6.227, 7.496], [7.58, 1.524, 9.85], [5.498, 5.743, 5.996], [10.388, 2.892, 10.428], [1.29, 6.825, 5.408], [4.812, 10.078, 5.928], [3.992, 8.487, 10.414], [4.519, 4.719, 10.682], [2.357, 2.915, 13.779], [3.484, 0.636, 10.806], [6.309, 0.128, 6.122], [5.06, 5.32, 7.502], [5.63, 8.146, 12.461], [4.24, 6.026, 11.616], [3.465, 4.749, 9.452], [6.863, 2.955, 7.565], [2.055, 2.389, 6.891], [5.115, 2.021, 9.28], [2.906, 8.039, 12.774], [10.346, 6.828, 7.749], [1.585, 2.335, 8.449], [8.13, 5.674, 8.843], [10.085, 9.992, 11.586], [7.406, 0.961, 11.488], [5.83, 1.373, 11.826], [6.619, 6.899, 5.94], [0.949, 3.596, 14.225], [10.46, 3.896, 12.833], [7.173, 7.034, 10.733], [3.594, 10.123, 8.363], [2.75, 7.057, 6.103], [8.635, 4.813, 11.239], [6.097, 4.673, 10.308], [7.166, 9.787, 10.9], [6.418, 1.572, 5.363], [9.166, 7.465, 5.508], [8.328, 2.333, 12.008], [3.431, 10.082, 6.756], [10.021, 4.987, 5.997], [7.791, 7.989, 6.222], [2.642, 0.963, 6.393], [6.151, 4.342, 5.388], [6.517, 0.387, 7.707], [4.15, 7.712, 11.876], [10.212, 0.509, 9.141], [3.17, 9.781, 9.876], [4.658, 1.814, 10.817], [9.66, 3.036, 7.918], [7.479, 5.499, 10.339], [9.029, 7.041, 8.669], [10.364, 6.546, 6.138], [6.956, 3.012, 5.932], [6.589, 1.735, 8.592], [8.534, 3.008, 5.536], [9.867, 3.431, 6.343], [1.286, 5.019, 14.963], [7.059, 8.368, 11.673], [7.341, 9.453, 5.669], [5.924, 7.382, 24.631], [8.316, 9.131, 22.624], [3.116, 0.381, 24.579], [5.429, 3.93, 18.094], [5.595, 2.132, 22.82], [9.733, 0.378, 23.109], [5.924, 0.382, 24.632], [3.067, 9.133, 22.622], [0.177, 7.325, 19.074], [3.794, 5.383, 18.574], [0.095, 2.536, 15.083], [3.287, 2.181, 20.498], [0.219, 4.059, 19.41], [7.068, 9.131, 24.209], [1.843, 3.555, 20.448], [8.296, 1.995, 20.413], [4.482, 7.382, 23.105], [0.999, 4.016, 17.661], [3.29, 9.263, 20.316], [6.449, 0.18, 17.092], [9.365, 8.969, 18.909], [5.595, 5.631, 22.819], [3.066, 2.133, 22.622], [0.674, 0.378, 24.635], [3.066, 5.635, 22.622], [1.288, 5.912, 19.991], [8.364, 3.883, 24.583], [7.942, 5.782, 20.442], [1.82, 5.629, 24.21], [5.924, 3.883, 24.633], [0.345, 9.13, 22.822], [4.372, 9.542, 18.698], [7.069, 5.631, 24.21], [1.819, 2.129, 24.209], [3.697, 3.782, 16.597], [7.069, 2.131, 24.21], [0.674, 3.88, 24.637], [3.115, 3.882, 24.578], [6.961, 7.526, 20.411], [3.922, 7.395, 20.893], [8.316, 2.133, 22.625], [2.453, 5.333, 16.902], [9.353, 5.678, 18.956], [3.116, 7.382, 24.581], [9.732, 7.379, 23.11], [4.483, 3.883, 23.105], [4.355, 0.426, 21.005], [9.121, 3.886, 20.929], [3.564, 6.533, 15.756], [3.188, 5.528, 20.459], [0.344, 5.63, 22.823], [7.106, 0.173, 20.237], [9.864, 2.102, 19.146], [9.535, 7.376, 21.009], [0.344, 2.13, 22.824], [5.744, 0.612, 18.805], [4.358, 3.907, 21.008], [2.072, 0.752, 19.755], [0.676, 7.379, 24.634], [1.821, 9.128, 24.208], [9.732, 3.879, 23.11], [1.426, 8.823, 19.701], [8.365, 7.382, 24.584], [8.365, 0.38, 24.582], [6.895, 2.42, 19.054], [8.192, 8.992, 20.562], [4.484, 0.383, 23.106], [0.259, 0.097, 19.196], [5.594, 9.132, 22.819], [9.545, 0.316, 20.979], [8.316, 5.634, 22.624], [1.042, 6.92, 17.352], [7.944, 0.262, 12.994], [2.953, 10.07, 15.241], [8.897, 5.302, 16.071], [1.139, 6.138, 11.108], [8.787, 0.994, 15.98], [1.421, 7.992, 15.035], [4.336, 2.15, 18.723], [1.939, 0.471, 13.213], [10.073, 9.686, 14.188], [0.295, 0.185, 17.302], [4.836, 8.808, 16.097], [6.544, 5.022, 19.37], [4.6, 4.404, 14.457], [2.328, 1.618, 16.708], [6.369, 4.052, 16.448]]}, "structure_after_r2SCAN": {"cell_angstrom": [10.5, 10.5, 30.0], "elements": "Si Si O O Si O Si O O O O O Si O O O Si O O O O Si O O Si O O O O O Si O O O O O O Si O O Si O O O Si O O O O O O Si O Si O O O Si O Si Si O Si Si Si Si Si O Si O Si O O O O Hf O Hf O O Hf O O Hf Hf Hf O Hf Hf O Hf O O O O O O O O Hf Hf O O O Hf Hf O Hf O O O O O Hf O O Hf Hf O O O Hf O O O O O Hf O O O Hf Hf O O O O Hf Hf Hf O O O O O O Cs Cs Ba Ba O Ba O O Ba O Ba Ba O", "tags": "111011001010100101001111001110011000111011100111001000000111101000000110222122221111121121111222212122212212221121122211112111211122212211212121111111111111111", "positions_angstrom": [[9.069, 9.582, 12.889], [9.32, 3.354, 11.65], [9.7, 8.14, 9.762], [8.092, 8.083, 7.83], [0.022, 2.126, 8.995], [8.26, 8.171, 12.627], [3.524, 4.917, 7.855], [3.116, 3.634, 6.911], [1.551, 9.403, 9.99], [4.098, 6.416, 5.364], [4.143, 3.256, 11.377], [0.769, 2.7, 5.934], [10.426, 9.622, 10.024], [2.774, 8.664, 6.334], [2.64, 6.227, 7.496], [7.568, 1.481, 9.84], [5.498, 5.743, 5.996], [10.31, 2.853, 10.422], [1.29, 6.825, 5.408], [4.812, 10.078, 5.928], [3.947, 8.45, 10.397], [4.488, 4.683, 10.669], [2.243, 2.725, 13.523], [3.435, 0.612, 10.778], [6.309, 0.128, 6.122], [5.06, 5.32, 7.502], [5.551, 8.109, 12.446], [4.2, 5.988, 11.59], [3.431, 4.72, 9.438], [6.863, 2.955, 7.565], [2.055, 2.389, 6.891], [5.105, 2.005, 9.267], [2.821, 7.957, 12.749], [10.346, 6.828, 7.749], [1.585, 2.335, 8.449], [8.13, 5.674, 8.843], [10.026, 9.96, 11.56], [7.334, 0.906, 11.479], [5.761, 1.313, 11.806], [6.619, 6.899, 5.94], [0.844, 3.285, 14.118], [10.306, 3.791, 12.843], [7.081, 7.012, 10.685], [3.594, 10.123, 8.363], [2.75, 7.057, 6.103], [8.552, 4.773, 11.229], [6.053, 4.643, 10.252], [7.075, 9.751, 10.867], [6.418, 1.572, 5.363], [9.166, 7.465, 5.508], [8.197, 2.301, 11.999], [3.431, 10.082, 6.756], [10.021, 4.987, 5.997], [7.791, 7.989, 6.222], [2.642, 0.963, 6.393], [6.151, 4.342, 5.388], [6.517, 0.387, 7.707], [4.076, 7.662, 11.858], [10.209, 0.492, 9.11], [3.141, 9.756, 9.866], [4.607, 1.781, 10.795], [9.66, 3.036, 7.918], [7.426, 5.482, 10.311], [9.029, 7.041, 8.669], [10.364, 6.546, 6.138], [6.956, 3.012, 5.932], [6.589, 1.735, 8.592], [8.534, 3.008, 5.536], [9.867, 3.431, 6.343], [1.118, 4.651, 14.961], [6.965, 8.335, 11.637], [7.341, 9.453, 5.669], [5.533, 6.909, 24.567], [7.925, 8.658, 22.56], [2.725, -0.092, 24.514], [5.115, 3.478, 18.056], [5.204, 1.659, 22.756], [9.342, -0.095, 23.045], [5.532, -0.091, 24.567], [2.676, 8.66, 22.558], [-0.179, 6.862, 19.026], [3.465, 4.897, 18.547], [0.062, 2.1, 14.882], [2.929, 1.709, 20.444], [-0.133, 3.603, 19.328], [6.677, 8.658, 24.144], [1.484, 3.08, 20.362], [7.953, 1.536, 20.349], [4.091, 6.909, 23.04], [0.672, 3.573, 17.586], [2.946, 8.79, 20.239], [6.203, -0.237, 17.076], [9.022, 8.512, 18.842], [5.204, 5.158, 22.755], [2.675, 1.66, 22.558], [0.283, -0.095, 24.57], [2.675, 5.162, 22.558], [0.923, 5.441, 19.928], [7.973, 3.41, 24.519], [7.6, 5.327, 20.382], [1.428, 5.156, 24.145], [5.532, 3.41, 24.569], [-0.047, 8.657, 22.757], [4.041, 9.089, 18.623], [6.678, 5.158, 24.146], [1.428, 1.656, 24.145], [3.408, 3.37, 16.515], [6.677, 1.658, 24.146], [0.283, 3.407, 24.573], [2.724, 3.408, 24.513], [6.623, 7.07, 20.279], [3.549, 6.926, 20.822], [7.925, 1.66, 22.561], [2.158, 4.925, 16.862], [8.997, 5.215, 18.872], [2.725, 6.909, 24.516], [9.341, 6.906, 23.046], [4.092, 3.41, 23.041], [3.989, -0.046, 20.937], [8.781, 3.417, 20.857], [3.294, 6.184, 15.802], [2.816, 5.048, 20.412], [-0.047, 5.156, 22.758], [6.756, -0.279, 20.193], [9.494, 1.637, 19.037], [9.173, 6.914, 20.94], [-0.048, 1.657, 22.76], [5.412, 0.164, 18.76], [3.989, 3.428, 20.948], [1.728, 0.293, 19.64], [0.285, 6.906, 24.57], [1.43, 8.655, 24.144], [9.341, 3.406, 23.046], [1.078, 8.361, 19.627], [7.974, 6.909, 24.52], [7.974, -0.093, 24.518], [6.544, 1.97, 19.001], [7.836, 8.533, 20.495], [4.092, -0.09, 23.042], [-0.088, -0.376, 19.124], [5.203, 8.659, 22.754], [9.2, -0.136, 20.903], [7.925, 5.16, 22.56], [0.693, 6.474, 17.301], [7.895, 0.198, 12.962], [2.784, 9.742, 15.303], [8.713, 4.85, 15.95], [1.061, 6.028, 11.251], [8.577, 0.757, 15.972], [1.199, 7.78, 15.174], [3.998, 1.7, 18.666], [1.876, 0.209, 13.239], [9.997, 9.519, 14.152], [-0.015, -0.28, 17.223], [4.684, 8.387, 16.081], [6.191, 4.553, 19.358], [4.385, 4.111, 14.445], [2.056, 1.203, 16.787], [6.104, 3.688, 16.434]]}, "run_times": ["melt and quench of 2 cells with the learned potential PET-MAD, 64 runs (159 atoms): 1,975 to 6,452 s each on 4 vCPUs (AMD EPYC, Intel Xeon).", "r²SCAN relaxation, 127 runs (159 atoms): 155 to 1,009 s each on 16 vCPUs (AMD EPYC, Intel Xeon).", "HSE06 single point, 4 runs (159 atoms): 439 to 896 s each on 16 vCPUs (AMD EPYC, Intel Xeon).", "r²SCAN relaxation (159 atoms): 468 s on 16 vCPUs (AMD EPYC)."]}